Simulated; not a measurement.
{"formula": "Tl2NiCl5", "space_group": "P4/mmm", "property": "relaxed structure and formation energy", "method": {"name": "r²SCAN+U+rVV10 (U = 2.4 eV on Ni)", "program": "our DFT code", "known_error": "On oxides and halides with a U in our tests, it missed measured formation enthalpies by 0.03 eV per atom and volumes by 2% on average. Its competing phases and elements may have used any of our builds. Put on one zero, their energies agreed within 0.13 meV per atom in nine of ten, but about one magnetic run in fifty ended in another state."}, "notes": ["A learned potential took the relaxation's first steps, and DFT finished it. No distortion of lower symmetry was looked for, except any that an order of spins or orbitals brings, so the crystal may be unstable against one.", "The values with spin–orbit coupling rest on a further run, with no atom moved and the spins started along c. All the others leave it out. In our tests on six compounds, our DFT code and VASP differed by 0.01 eV per atom on average in the coupling's effect on the formation energy.", "The hull is built from a list of measured and predicted phases of these elements, in the same method. Most of those were relaxed by a learned potential and then loosely by DFT, which in a few left the potential's cell as it was.", "The energies of the metals with a U, and of O₂, F₂ and Cl₂, each have a shift that is fitted to measured formation enthalpies.", "A label such as Cl1 counts that element's sites, in the structure's order.", "The formation energy is relative to hcp Tl, Ni's fitted energy and Cl₂'s fitted energy.", "Our list of phases has no other structure of this formula, so none was compared.", "Its gap is called direct or indirect in the zone of the magnetic cell, which is twice as large as the crystal's primitive cell and folds its bands.", "In our tests on five chlorides and bromides, the gap in r²SCAN with a U was up to 1.5 eV too narrow.", "r²SCAN+U+rVV10 can choose the wrong magnetic order, or give one to a crystal that really has none."], "caution": "Some of these results are doubtful; see the notes after them.", "structure": {"cell": {"a": 6.647, "c": 4.855}, "sites": [["Tl", "2e", 0, 0.5, 0.5], ["Ni", "1a", 0, 0, 0], ["Cl", "1b", 0, 0, 0.5], ["Cl", "4j", 0.2392, 0.2392, 0]], "relaxed_in": "r²SCAN+U+rVV10 (U = 2.4 eV on Ni)", "before_relaxation": {"source": "a calculated one from the Alexandria database", "space_group": "P4/mmm", "cell": {"a": 6.889, "c": 4.856}, "sites": [["Tl", "2e", 0, 0.5, 0.5], ["Ni", "1a", 0, 0, 0], ["Cl", "1b", 0, 0, 0.5], ["Cl", "4j", 0.2298, 0.2298, 0]]}}, "values": {"formation_energy_eV_per_atom": -0.911, "energy_above_hull_meV_per_atom": 153, "band_gap_eV": 0.3, "gap_is_direct": true, "least_direct_gap_eV": 0.3, "density_g_per_cm3": 4.99, "volume_Å3_per_atom": 26.81, "magnetic_order": "antiferromagnetic", "kind_of_order_is_decided_in_this_method": true, "net_moment_μB_per_formula_unit": 0.0, "formation_energy_with_spin_orbit_eV_per_atom": -0.863, "band_gap_with_spin_orbit_eV": 0.27, "dimensions_of_bonding": 3, "is_polar": false, "nearest_neighbours_Å": {"Ni–Cl": 2.25, "Tl–Cl": 3.32}, "neighbours": {"Tl": "10 Cl (2 at 3.32 and 8 at 3.38 Å)", "Ni": "6 Cl (4 at 2.25 and 2 at 2.43 Å) [NiCl₆ octahedron]", "Cl1": "2 Ni at 2.43 Å (180° apart) and 4 Tl at 3.32 Å", "Cl2": "1 Ni at 2.25 Å and 4 Tl at 3.38 Å"}, "lowest_mixture_of_other_formulas": [{"formula": "Tl2Cl3", "space_group": "Pnma", "share_of_atoms": 0.625, "formation_energy_eV_per_atom": -1.08, "structure_is_from": "the Materials Project"}, {"formula": "NiCl2", "space_group": "R-3m", "share_of_atoms": 0.375, "formation_energy_eV_per_atom": -1.039, "structure_is_from": "the Materials Project"}], "energy_above_that_mixture_meV_per_atom": 153}, "notes_on_the_results": {"notes": ["Through its 10 Cl, Tl shares faces with 6 Tl and 4 Ni, and corners with 10 Tl. Through its 6 Cl, Ni shares faces with 8 Tl, and corners with 2 Ni (Ni–Cl–Ni 180°).", "Occupations of the d shells' natural orbitals, out of 1 for each spin, with U = 2.4 eV on Ni: Ni, majority 1.00 × 3, 0.99, 0.74 and minority 1.00 × 3, 0.38, 0.26.", "The electrons with a U may settle in several states, and this is the lowest that a search found in this cell.", "Spin–orbit coupling changes the gap by at most a third, and on average narrows the direct gaps by under a third of the least one, so the bands are taken not to be inverted by it."]}, "run_times": {"relaxation_and_ground_state": ["The learned potential PET-OMat, first guess at the structure, which DFT may not use (8 atoms): 7 s on 4 vCPUs (AMD EPYC).", "Our DFT code, r²SCAN+U+rVV10 single point, 10 runs: from 8 s (8 atoms, 175 k-points, light settings) to 19 s (8 atoms, 90 k-points, spin-polarised, light settings) on 4 vCPUs (Intel Xeon), summing to 2.5 min.", "Our DFT code, r²SCAN+U+rVV10 single point, 8 runs (spin-polarised, light settings): from 5 s (16 atoms, 4×4×4 k-mesh) to 28 s (32 atoms, 32 k-points) on 16 vCPUs (Intel Xeon), summing to 1.9 min.", "Our DFT code, r²SCAN+U+rVV10 search for the lowest filling of the orbitals, 2 runs (spin-polarised, light settings): 40 s (16 atoms, 8 k-points) and 2.1 min (8 atoms, 3×3×3 k-mesh) on 4 vCPUs (Intel Xeon).", "Our DFT code, r²SCAN+U+rVV10 relaxation, 8 runs (spin-polarised): from 10 s (16 atoms, 45 k-points, 5 steps) to 32 s (16 atoms, 96 k-points, 7 steps) on 16 vCPUs (Intel Xeon), summing to 2.5 min.", "Our DFT code, r²SCAN+U+rVV10 single point with band energies, 3 runs (16 atoms, spin-polarised): from 9 s (36 k-points, bands at 10 k-points) to 21 s (96 k-points, bands at 58 k-points) on 16 vCPUs (Intel Xeon), summing to 41 s.", "Our DFT code, r²SCAN+U+rVV10+SOC single point with band energies, 2 runs (16 atoms, 36 k-points): 18 s (with a search for the band edges over many further k-points) and 46 s (bands at 10 k-points) on 16 vCPUs.", "Together these used 2.0 vCPU-hours."]}}